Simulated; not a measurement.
{"formula": "HoB2C2", "space_group": "P4/mbm", "property": "Bader charges", "method": {"name": "r²SCAN, with Bader's analysis of the density", "program": "our DFT code", "known_error": "In our tests on ten compounds of lanthanides with 4f in the core, our DFT code's charge on the lanthanide was 0.03 to 0.08 e higher than VASP's, and no other element's differed by more."}, "notes": ["A Bader charge is not an oxidation state: in a salt it's usually smaller, and in an alloy it also counts how the atoms share the space.", "Our own script averages the atoms' charges, and gives any maximum of the density on a bond between two like atoms of a non-metal or metalloid to those atoms.", "Electrons between the atoms, as in an electride, count as an atom's unless the density has a maximum there.", "The remaining notes are on the crystal's structure and ground state.", "Ho is calculated as trivalent, with its 4f electrons held in the core, so their moment and levels are left out. Its PAW file is pslibrary's, regenerated with an added f projector that was set by agreement with VASP."], "structure": {"cell": {"a": 5.324, "c": 3.531}, "sites": [["Ho", "2a", 0, 0, 0], ["B", "4h", 0.1362, 0.6362, 0.5], ["C", "4h", 0.3377, 0.8377, 0.5]], "relaxed_in": "r²SCAN", "starting_structure": "a measured one from the Crystallography Open Database"}, "values": {"mean_charges_e": {"Ho": 1.8, "B": 1.73, "C": -2.63}, "mean_basin_volumes_Å3": {"Ho": 14.0, "B": 3.5, "C": 14.5}}, "ground_state": {"method": "r²SCAN", "program": "our DFT code", "energy_above_hull_meV_per_atom": 0, "magnetic_order_without_4f_moments": "none"}, "run_times": {"this_property": ["Our DFT code, r²SCAN single point with Bader charges (10 atoms, 882 k-points): 22 s on 4 vCPUs (Intel Xeon)."]}}